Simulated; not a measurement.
{"what": "The least recoil energy that knocks Ru off a surface, as in sputtering and in the ion step of plasma atomic layer etching", "surface": "bare Ru(10-10), then modified (added O: 8 in the cell, or 8.7 per nm²)", "kick": "It's given to the Ru atom, along the outward normal.", "series": "Other records change the material, its ending, the modifier, its coverage, the kicked atoms or the angle.", "method": "Born–Oppenheimer molecular dynamics in plane-wave PAW DFT, with r²SCAN in VASP, a cutoff of 400 eV and no dipole correction. It has a shifted 2×2 mesh, Gaussian smearing of 0.2 eV, whose free energy it follows, and the PAW files O and Ru.", "search": "The kicked atoms are given one common velocity, and the rest start still, at 0 K. Velocity Verlet moves them on VASP's forces, with no thermostat and a time step that keeps each move under about 0.1 Å. As bonds stretch, the electrons are solved again from spin-polarised starts, and a lower state is taken. A trial near the threshold then goes back to about where that state became the lower. The energy that it still gains is added to the outward motion of the kicked atoms and their ligands. A trial ends once the leading atom has turned back, or has come clear, with whatever it carries, by 2.5 Å more than the covalent radii's sum and at least 4 Å, or by 0.8 Å less once it's over the whole slab and pulled by under 0.2 eV/Å. One that does neither in 1.6 ps or 700 steps, or that nears the slab's next image, counts as not leaving. One that is clear counts as leaving if it has energy to spare. That is its kinetic energy along the normal, less the binding that remains and the numerical drift of the total energy, of which a hot molecule, or one with atoms that weren't kicked, is charged only its rise's share. The binding comes from the slab and the fragment calculated apart, each neutral and as it stands. Kicks are tried until one that takes it off and one that doesn't lie within 6%. That assumes that a stronger kick never does less, which can fail where the atom runs into others or can take them with it. Where that seemed likely, a weaker kick was tried too.", "limits": "This is one site and one direction, and counts only the first flight. What leaves is taken to be neutral, and the electrons stay in their lowest state that was found. Their total spin is free to change, which a real flight may be too quick for, and would then cost more. There are no vibrations, which would spread the threshold, and no spin–orbit coupling, which would lower it for a heavy open-shell atom. It isn't the ion energy at which sputtering begins, since an ion passes on only part of its energy, and that has to be turned outwards.", "check_against_measurements": "Three thresholds in r²SCAN were checked against electron-beam damage. A threshold's largest part is the energy to free an atom, which was checked by 24 elements' cohesive energies, without zero-point or spin–orbit terms. In r²SCAN those are a mean of 0.36 eV (6%) off, and the differences between elements 0.51 eV (25%), of which 94% have the right sign. The three thresholds meet the marks that were set beforehand, but those differences miss theirs, of 20%, so a comparison between elemental solids is rough. Ru's own cohesive energy is 6.36 eV, 5.7% under the measured one (Kittel, 2005). Its bonds to other elements weren't checked.", "slab": "Ru₆₄O₈, over 92 Å². The slab was cut from the bulk crystal, with 8 atomic layers. The lowest 2 are held at the bulk's places. The modified layer is the lowest, in r²SCAN+rVV10 in our DFT code, of those that learned potentials proposed after 14,669 trial structures. A plasma leaves a layer that is less ordered, and often thicker. Its lattice is r²SCAN+rVV10's, from our DFT code. Its free atoms were relaxed in r²SCAN in VASP, to a largest force of 0.03 eV/Å.", "threshold_in_r²SCAN": {"eV": 11.0, "between_eV": [10.95, 11.36], "found": "where the spare energy vanishes, by interpolation", "the_Ru_leaves_just_above_it_as": "Ru", "ratio_to_the_frozen_removal_energy": 1.29}, "the_kicked_atoms": {"about": "In r²SCAN, before the kick. Bonds are judged by distance, up to 1.25 times the covalent radii's sum, but none is counted between a compound's cations, and only one for an H on a non-metal. Bader's charges scatter by about 0.1 e between like atoms.", "kicked_mass_Da": 101.1, "depth_of_the_Ru_under_the_highest_atom_Å": 1.04, "bonds_to_the_rest_Å": {"Ru–Ru": [2.47, 2.56, 2.61, 2.62, 2.64, 2.72, 2.77, 2.92], "Ru–O": [2.0, 2.03]}, "in_the_way": "Going straight, a kicked Ru would pass 1.74 Å from O 70. They're 2.03 Å apart at rest, and their covalent radii sum to 2.12. So it probably has to squeeze past, and the threshold may not be a measure of its bonds alone.", "Bader_charges_e": {"the_kicked_Ru": 0.53, "mean_of_the_atoms_that_hold_it": {"O": -0.8, "Ru": 0.26}}}, "frozen_removal_energy": {"about": "The energy to take the kicked atoms far away with every atom frozen, theirs and the slab's, as single points on the r²SCAN structure. The slab and the free atoms are each neutral, and each the lowest that a few starting spins led to. The other methods start from r²SCAN's electronic states, and only rVV10 has long-range dispersion. Nothing relaxes, so it's more than a desorption energy.", "eV": {"r²SCAN": 8.52, "r²SCAN+rVV10": 8.94, "PBEsol": 10.2, "RPBE": 7.65}, "the_methods": "agree that it costs energy", "spread_eV": 2.55, "spread_%_of_r²SCAN's": 29.9, "moments_in_r²SCAN_μB": {"free Ru": 4, "the slab that is left": 1.34}, "note": "The slab that is left has 0.0 μB in PBEsol and 0.1 μB in RPBE."}, "trials_in_r²SCAN": [{"kick_eV": 10.55, "outcome": "the Ru turned back", "after_fs": 337, "steps_calculated": 126, "highest_rise_Å": 4.23, "drift_of_the_total_energy_%_of_the_kick": 0.2}, {"kick_eV": 10.95, "outcome": "Ru comes clear, but would fall back", "after_fs": 294, "steps_calculated": 106, "highest_rise_Å": 5.6, "kinetic_energy_along_the_normal_eV": 0.25, "binding_that_remains_eV": 0.28, "spare_eV": -0.17, "gained_by_changes_of_spin_state_eV": 0.18, "drift_of_the_total_energy_%_of_the_kick": 1.3}, {"kick_eV": 11.36, "outcome": "Ru leaves", "after_fs": 173, "steps_calculated": 66, "highest_rise_Å": 4.85, "kinetic_energy_along_the_normal_eV": 1.5, "binding_that_remains_eV": 0.28, "spare_eV": 1.22, "gained_by_changes_of_spin_state_eV": 0.18, "drift_of_the_total_energy_%_of_the_kick": 0.0}, {"kick_eV": 12.23, "outcome": "Ru leaves", "after_fs": 141, "steps_calculated": 74, "highest_rise_Å": 4.66, "kinetic_energy_along_the_normal_eV": 2.73, "binding_that_remains_eV": 0.31, "spare_eV": 2.4, "gained_by_changes_of_spin_state_eV": 0.08, "drift_of_the_total_energy_%_of_the_kick": 0.2}], "least_energy_of_a_particle_that_could_give_the_kick": {"about": "By the kinematics of one elastic head-on collision, from the r²SCAN threshold. They hold only for one direct hit from behind the atom, as by an electron that has crossed a thin foil, and aren't thresholds for a plasma's ions.", "an_ion_eV": {"He": 75.1, "Ne": 19.8, "Ar": 13.5, "Kr": 11.1, "Xe": 11.2}, "an_electron_keV": 372.0}, "tests_of_the_method": {"The frozen removal energy in r²SCAN on a shifted 3×4 mesh": {"eV": 8.51, "difference_eV": -0.01, "difference_%": -0.2}}, "structure": {"about": "In Å, with atoms counted from 0.", "cell": [[10.788, 0.0, 0.0], [0.0, 8.504, 0.0], [0.0, 0.0, 22.7]], "symbols": ["Ru", "Ru", "Ru", "Ru", "Ru", "Ru", "Ru", "Ru", "Ru", "Ru", "Ru", "Ru", "Ru", "Ru", "Ru", "Ru", "Ru", "Ru", "Ru", "Ru", "Ru", "Ru", "Ru", "Ru", "Ru", "Ru", "Ru", "Ru", "Ru", "Ru", "Ru", "Ru", "Ru", "Ru", "Ru", "Ru", "Ru", "Ru", "Ru", "Ru", "Ru", "Ru", "Ru", "Ru", "Ru", "Ru", "Ru", "Ru", "Ru", "Ru", "Ru", "Ru", "Ru", "Ru", "Ru", "Ru", "Ru", "Ru", "Ru", "Ru", "Ru", "Ru", "Ru", "Ru", "O", "O", "O", "O", "O", "O", "O", "O"], "positions": [[2.697, 1.063, 2.0], [2.697, 5.315, 2.0], [5.394, 1.063, 2.0], [5.394, 5.315, 2.0], [8.091, 1.063, 2.0], [8.091, 5.315, 2.0], [0.0, 1.063, 2.0], [0.0, 5.315, 2.0], [4.045, 3.189, 2.779], [4.045, 7.441, 2.779], [6.742, 3.189, 2.779], [6.742, 7.441, 2.779], [9.44, 3.189, 2.779], [9.44, 7.441, 2.779], [1.348, 3.189, 2.779], [1.348, 7.441, 2.779], [4.046, 1.057, 4.27], [4.046, 5.308, 4.27], [6.744, 1.068, 4.276], [6.744, 5.32, 4.276], [9.44, 1.057, 4.27], [9.44, 5.308, 4.27], [1.35, 1.068, 4.276], [1.35, 5.32, 4.276], [5.397, 3.19, 5.064], [5.397, 7.442, 5.064], [8.087, 3.193, 5.065], [8.087, 7.445, 5.065], [0.003, 3.19, 5.064], [0.003, 7.442, 5.064], [2.693, 3.193, 5.066], [2.693, 7.445, 5.065], [5.416, 1.067, 6.673], [5.416, 5.319, 6.673], [8.073, 1.065, 6.675], [8.073, 5.317, 6.675], [0.022, 1.067, 6.673], [0.022, 5.319, 6.673], [2.679, 1.065, 6.675], [2.679, 5.317, 6.675], [6.743, 3.246, 7.443], [6.742, 7.498, 7.444], [9.446, 3.144, 7.408], [9.446, 7.396, 7.408], [1.349, 3.246, 7.443], [1.348, 7.497, 7.443], [4.052, 3.144, 7.408], [4.052, 7.396, 7.408], [6.741, 1.133, 8.961], [6.741, 5.384, 8.961], [9.438, 1.008, 8.953], [9.438, 5.26, 8.952], [1.347, 1.133, 8.961], [1.347, 5.384, 8.961], [4.044, 1.008, 8.953], [4.043, 5.259, 8.953], [8.199, 3.166, 9.739], [8.199, 7.417, 9.739], [-0.118, 3.17, 9.746], [-0.118, 7.421, 9.746], [2.806, 3.165, 9.739], [2.805, 7.417, 9.739], [5.277, 3.169, 9.746], [5.276, 7.421, 9.746], [6.741, 10.708, 10.721], [-1.359, 8.649, 10.781], [4.035, 8.649, 10.781], [6.741, 6.457, 10.721], [4.035, 4.397, 10.781], [1.347, 2.205, 10.721], [9.429, 4.397, 10.781], [1.347, 6.457, 10.721]], "held_atoms": [0, 1, 2, 3, 4, 5, 6, 7, 8, 9, 10, 11, 12, 13, 14, 15], "kicked_atoms": [56], "direction_of_the_kick": [0, 0, 1], "moves_of_over_0.2_Å_by_the_end_of_the_trial_at_11.36_eV": {"Ru 56": [0.35, 0.18, 4.85], "Ru 58": [-0.05, -0.11, 0.29], "O 64": [-0.19, 0.04, -0.07], "O 70": [-0.1, -0.65, 0.06]}}, "run_times": ["r²SCAN relaxation in VASP (72 atoms): 1,820 s on 32 vCPUs (AMD EPYC).", "single point in VASP (r²SCAN), 7 runs (71 to 72 atoms): 393 to 2,384 s each on 32 vCPUs (AMD EPYC, Intel Xeon).", "single points of a free atom or molecule in VASP, in several spin states (r²SCAN) (1 atoms): 631 s on 16 vCPUs (AMD EPYC).", "a leg of a r²SCAN trajectory in VASP, 24 runs (72 atoms): 3,204 to 12,053 s each on 32 vCPUs (AMD EPYC, Intel Xeon).", "single points in VASP (r²SCAN, r²SCAN+rVV10, PBEsol, RPBE), 2 runs (71 to 72 atoms): 369 to 1,165 s each on 32 vCPUs (AMD EPYC, Intel Xeon).", "single points of a free atom or molecule in VASP, in several spin states (r²SCAN, r²SCAN+rVV10, PBEsol, RPBE) (1 atoms): 620 s on 16 vCPUs (AMD EPYC).", "r²SCAN single point in VASP, with Bader's charges by critic2 (72 atoms): 274 s on 32 vCPUs (AMD EPYC)."]}